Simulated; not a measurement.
{"formula": "BaAl2GeO6", "space_group": "C2/c", "property": "band gap", "method": {"name": "HSE06, without phonons or spin–orbit coupling, but for the values that name the coupling", "program": "dft"}, "notes": ["Coordinates of k are in the reciprocal axes of the conventional cell."], "structure": {"cell": {"a": 8.97, "b": 11.464, "c": 5.766, "beta": 108.39}, "sites": [["Ba", "4e", 0, 0.1568, 0.25], ["Al", "8f", 0.2409, 0.4242, 0.1517], ["Ge", "4e", 0, 0.7031, 0.25], ["O", "8f", 0.0478, 0.3709, 0.026], ["O", "8f", 0.1532, 0.2056, 0.7321], ["O", "8f", 0.2019, 0.0135, 0.0861]], "relaxed_in": "r²SCAN", "starting_structure": "a calculated one from the Alexandria database"}, "values": {"band_gap_eV": 5.85, "gap_type": "indirect", "valence_top_at": "zone-boundary point k = (0, 1, 0)", "conduction_bottom_at": "Γ", "least_direct_gap_eV": 5.98, "least_direct_gap_at": "Γ", "band_gap_with_spin_orbit_eV": 5.85}, "ground_state": {"method": "r²SCAN", "program": "dft", "energy_above_hull_meV_per_atom": 54, "band_gap_eV": 4.75, "magnetic_order": "none"}, "notes_on_the_results": {"notes": ["Spin–orbit coupling doesn't change the gap in r²SCAN on this structure, and so is taken not to change HSE06's."], "on_the_method": {"known_error": "In our tests on crystals other than halides to which it gave 4 to 6 eV, HSE06 missed 14 measured band gaps by 0.4 eV on average, nearly always too narrow, and 28 edges of absorption by as much, either way."}}, "run_times": {"this_property": ["HSE06 single point with band energies (20 atoms, 24 k-points, bands at 3 k-points): 27 s on 16 vCPUs (AMD EPYC).", "r²SCAN+SOC single point with band energies (20 atoms, 36 k-points, with a search for the band edges over many further k-points): 19 s on 16 vCPUs (AMD EPYC).", "Together these used 12 vCPU-minutes.", "Of these, the runs added for a study of the band edges with spin–orbit coupling (methods run: r²SCAN+SOC) used 5.1 vCPU-minutes.", "A calculation may also rest on runs that weren't added for it."]}}